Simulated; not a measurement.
{"formula": "DyCo6Ge6", "space_group": "P6/mmm", "property": "Bader charges", "method": {"name": "r²SCAN, with Bader's analysis of the density", "program": "our DFT code", "known_error": "In our tests on ten compounds of lanthanides with 4f in the core, our DFT code's charge on the lanthanide was 0.03 to 0.08 e higher than VASP's, and no other element's differed by more."}, "notes": ["Sites are numbered by element in the order of the structure's list, and are given only where an element's atoms differ by 0.05 e or more.", "A Bader charge is not an oxidation state: in a salt it's usually smaller, and in an alloy it also counts how the atoms share the space.", "Our own script averages the atoms' charges, and gives any maximum of the density on a bond between two like atoms of a non-metal or metalloid to those atoms.", "Electrons between the atoms, as in an electride, count as an atom's unless the density has a maximum there.", "The remaining notes are on the crystal's structure and ground state.", "Dy is calculated as trivalent, with its 4f electrons held in the core, so their moment and levels are left out. Its PAW file is pslibrary's, regenerated with an added f projector that was set by agreement with VASP.", "r²SCAN puts the magnetic metals Cr, Fe and Co too low in energy beside many of their compounds, so one that has been made can seem unstable, most of all where that element is among its competing phases.", "r²SCAN can give a metal moments that are too large, or that the real one lacks, and can choose the wrong order."], "caution": "The crystal's structure or ground state is in some doubt; see the notes after the results.", "values": {"mean_charges_e": {"Dy": 1.52, "Co": -0.14, "Ge": -0.12}, "charges_of_unlike_sites_e": {"Ge1": -0.33, "Ge2": 0.1, "Ge3": -0.11}, "mean_basin_volumes_Å3": {"Dy": 14.3, "Co": 11.5, "Ge": 14.9}}, "structure": {"cell": {"a": 5.067, "c": 7.781}, "sites": [["Dy", "1a", 0, 0, 0], ["Co", "6i", 0.5, 0, 0.2511], ["Ge", "2c", "1/3", "2/3", 0], ["Ge", "2d", "1/3", "2/3", 0.5], ["Ge", "2e", 0, 0, 0.3454]], "relaxed_in": "r²SCAN", "starting_structure": "a calculated one from the Materials Project"}, "ground_state": {"method": "r²SCAN", "program": "our DFT code", "energy_above_hull_meV_per_atom": 78, "magnetic_order_without_4f_moments": "antiferromagnetic"}, "notes_on_the_results": {"notes": ["The remaining notes are on the crystal's structure and ground state.", "Another structure of this formula, one built by analogy with a form of DyFe₆Ge₆, in space group Cmc2_1, lies 5 meV per atom below the crystal."]}, "run_times": {"this_property": ["Our DFT code, r²SCAN single point with Bader charges (13 atoms, 600 k-points, spin-polarised): 3.1 min on 16 vCPUs (AMD EPYC)."]}}